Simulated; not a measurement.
{"formula": "PbO", "space_group": "P4/nmm", "property": "relaxed structure and ground state", "method": {"name": "r²SCAN0", "program": "dft", "in_general": "The crystal is relaxed with density functional theory in a plane-wave PAW code, using r²SCAN0, a hybrid of r²SCAN with a quarter of exact exchange, with spin. DFT starts from a learned potential's guess (PET-MAD or PET-OMat) where that lies near the starting structure, and from the starting structure too where the guess goes far. A few collinear magnetic orders are tried wherever a moment survives, and the relaxation keeps the starting symmetry unless such an order lowers it. All this is at 0 K, for perfectly ordered crystals, without zero-point energy, spin–orbit coupling, a Hubbard U or long-range dispersion forces. Here r²SCAN relaxes each crystal first and searches its magnetic orders. r²SCAN0 then relaxes it again on a coarser k-mesh, and its energy is corrected to the usual mesh by the change that r²SCAN shows between the two. In HSE06, where we tested it, that leaves an error of about 2 meV per atom in an insulator, and up to 20 in a metal. Where both functionals give a crystal no moments and a gap of over 0.15 eV, and r²SCAN shows that the coarser mesh displaces its structure, that is corrected in the same way.", "caveats": ["r²SCAN0 is meant for wide gaps. In our tests, those that it put under 5 eV were 0.8 eV too wide on average.", "Spin–orbit coupling, which is left out, may narrow this gap. In our tests on 186 insulators with lead, pooled over methods from PBE and r²SCAN to hybrids and G₀W₀, it took 0.3 eV off the gap in the median, and up to 1.4."]}, "values": {"volume_Å3_per_atom": 21.15, "density_g_per_cm3": 8.76, "formation_energy_eV_per_atom": -1.195, "band_gap_eV": 3.25, "least_direct_gap_eV": 3.93, "magnetic_order": "none"}, "structure": {"origin_choice": 2, "cell": {"a": 3.942, "c": 5.445}, "sites": [["Pb", "2c", 0.25, 0.25, 0.2169], ["O", "2a", 0.75, 0.25, 0]], "relaxed_in": "r²SCAN0", "starting_structure": "a measured one from the Crystallography Open Database", "before_relaxation": {"space_group": "P4/nmm", "origin_choice": 2, "cell": {"a": 3.974, "c": 5.022}, "sites": [["Pb", "2c", 0.25, 0.25, 0.2356], ["O", "2a", 0.75, 0.25, 0]]}}, "measured": ["Measured at 295 K: a = 3.974 Å and c = 5.022 Å (Boher et al., Journal of Solid State Chemistry, 1985; COD 9012701). The relaxed volume is 6.7% larger. In the measured cell, the relaxed fractional coordinates put every atom within 0.10 Å of its measured place."], "notes_on_the_results": {"notes": ["Relaxed PbO: space group P4/nmm, 4 atoms in the primitive cell, 21.15 Å³ per atom, 8.76 g/cm³", "Neighbours: Pb has 4 O at 2.30 Å [PbO₄, all to one side, with angles of 75 and 118°]. O has 4 Pb at 2.30 Å. The shortest Pb–Pb distance is 3.65 Å.", "The strongest bonds, judged by their lengths, form layers, and the shortest contact between those is Pb–Pb at 4.16 Å.", "Formation energy: −1.195 eV per atom, from fcc Pb (space group Fm-3m) and O₂ molecules.", "Magnetism: no moments.", "r²SCAN had relaxed the crystal to 21.19 Å³ per atom.", "Band gap (r²SCAN0): 3.25 eV, indirect, from Γ to M. The least direct gap is 3.93 eV, at Γ. Spin–orbit coupling, which is left out, may narrow this gap. In our tests on 186 insulators with lead, pooled over methods from PBE and r²SCAN to hybrids and G₀W₀, it took 0.3 eV off the gap in the median, and up to 1.4. On this structure r²SCAN's gap is 1.94 eV, and its least direct gap is 2.49 eV. r²SCAN0 is meant for wide gaps. In our tests, those that it put under 5 eV were 0.8 eV too wide on average."]}, "run_times": {"this_calculation": ["r²SCAN single point, 3 runs (4 atoms): from 1 s (64 k-points) to 12 s (96 k-points, spin-polarised) on 4 vCPUs, summing to 18 s.", "r²SCAN relaxation, 2 runs (4 atoms): 11 s (490 k-points, 3 steps) and 14 s (96 k-points, 9 steps) on 4 vCPUs (AMD EPYC).", "r²SCAN0 relaxation (4 atoms, 64 k-points, 8 steps): 91 s on 16 vCPUs (AMD EPYC).", "r²SCAN single point with band energies, 2 runs (4 atoms, 96 k-points): 2 s (bands at 6 k-points) and 3 s (bands at 89 k-points) on 4 vCPUs (AMD EPYC).", "r²SCAN0 single point with band energies (4 atoms, 108 k-points, bands at 2 k-points): 8 s on 16 vCPUs (AMD EPYC).", "Together these used 30 vCPU-minutes."]}}